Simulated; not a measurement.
{"formula": "ZrNbBi", "space_group": "I4/mmm", "property": "Bader charges", "method": {"name": "r²SCAN, with Bader's analysis of the density", "program": "our DFT code", "known_error": "In our tests on over 100 crystals, our DFT code's and VASP's mean charges of an element differed by 0.01 e in the median, and by about 0.3 e at most, in perchlorates, where our DFT code's match a calculation with all the electrons."}, "notes": ["A Bader charge is not an oxidation state: in a salt it's usually smaller, and in an alloy it also counts how the atoms share the space.", "Our own script averages the atoms' charges, and gives any maximum of the density on a bond between two like atoms of a non-metal or metalloid to those atoms.", "Electrons between the atoms, as in an electride, count as an atom's unless the density has a maximum there.", "The values leave out spin–orbit coupling."], "values": {"mean_charges_e": {"Zr": 1.18, "Nb": 0.21, "Bi": -1.39}, "mean_basin_volumes_Å3": {"Zr": 17.4, "Nb": 18.8, "Bi": 31.2}}, "structure": {"cell": {"a": 4.239, "c": 15.014}, "sites": [["Zr", "4e", 0, 0, 0.1559], ["Nb", "4c", 0, 0.5, 0], ["Bi", "4e", 0, 0, 0.3579]], "relaxed_in": "r²SCAN", "starting_structure": "a calculated one from the Alexandria database"}, "ground_state": {"method": "r²SCAN", "program": "our DFT code", "energy_above_hull_meV_per_atom": 44, "magnetic_order": "none"}, "run_times": {"this_property": ["Our DFT code, r²SCAN single point with Bader charges (6 atoms, 800 k-points): 15 s on 4 vCPUs (AMD EPYC)."]}}